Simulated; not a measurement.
{"formula": "Sr3Ca2Rh2", "space_group": "C2/m", "property": "plasma frequency and Fermi velocity", "method": {"name": "r²SCAN", "program": "The DFT code and BoltzTraP2 26.3.1", "known_error": "In our tests on 28 metals, its plasma frequencies missed the measured ones by 13% in the median and were mostly too high, most of all in the magnets Fe and FeSn, at 1.7 and 2.6 times the measured."}, "notes": ["BoltzTraP2 interpolated the bands from 770 irreducible k-points. The sums over the Fermi surface are at 300 K, without spin–orbit coupling. The plasma frequency is Drude's, unscreened. All electrons are taken to have one mean free path λ, which isn't calculated. Correlations that make electrons heavier are left out."], "structure": {"cell": {"a": 13.309, "b": 4.135, "c": 8.768, "beta": 110.53}, "sites": [["Sr", "2a", 0, 0, 0], ["Sr", "4i", 0.1278, 0, 0.4315], ["Ca", "4i", 0.3151, 0, 0.1685], ["Rh", "4i", 0.3184, 0, 0.7919]], "relaxed_in": "r²SCAN", "starting_structure": "a calculated one from the Alexandria database"}, "values": {"plasma_frequency_eV": 2.88, "rms_fermi_velocity_1e5_m_per_s": 4.52, "resistivity_times_mean_free_path_1e-16_ohm_m2": 27.8, "lowest_plasma_frequency_eV": 2.32, "highest_plasma_frequency_eV": 3.34, "resistivity_times_mean_free_path_along_best_axis_1e-16_ohm_m2": 21.2, "resistivity_times_mean_free_path_along_worst_axis_1e-16_ohm_m2": 42.9}, "ground_state": {"method": "r²SCAN", "program": "dft", "energy_above_hull_meV_per_atom": 52, "magnetic_order": "none"}, "notes_on_the_results": {"notes": ["The plasma frequency is 3.34 eV at 4° from a, 2.89 along b and 2.32 at 4° from the normal to the ab plane, with a root mean square of 2.88. On their own k-mesh, these sums have 0.50 states per eV and atom at the Fermi level.", "The resistivity times λ is 21.2 × 10⁻¹⁶ Ω m² at 4° from a, 26.8 along b and 42.9 at 4° from the normal to the ab plane, with a harmonic mean of 27.8."]}, "run_times": {"this_property": ["r²SCAN single point with band energies, 5 runs (7 atoms, 225 k-points): from 10 s (bands at 109 k-points) to 21 s (bands at 770 k-points) on 16 vCPUs (AMD EPYC), summing to 68 s.", "BoltzTraP2, band interpolation and Boltzmann transport, 3 runs (7 atoms, 4 bands): from 3 s (109 irreducible k-points) to 4 s (770 irreducible k-points) on 4 vCPUs (Intel Xeon), summing to 10 s.", "Together these used 19 vCPU-minutes."]}}